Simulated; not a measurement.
{"formula": "Ba2S3", "space_group": "I4_1md", "property": "phonon spectrum", "method": {"name": "harmonic phonons by finite displacements in r²SCAN+rVV10", "program": "The DFT code for the forces and phonopy 4.13 for the interpolation, with our own scripts for the force constants and sums", "known_error": "In our tests of r²SCAN on insulators without moments, the highest optical frequency at Γ, without any longitudinal shift, was typically 1.3% from the measured one (91 crystals) and the entropy at 298 K 1.2% (62), with nine in ten within about 6 and 4%, but one soft polar mode was 30% too low."}, "notes": ["The force constants are from frozen waves at 4 distinct wavevectors, on a superlattice that is at least 11 Å across.", "The LO–TO splitting is from Born charges and ε∞ found by perturbation theory with r²SCAN.", "The sums over the modes are given whether or not the crystal survives to each temperature, and leave out anharmonicity and thermal expansion.", "An instability between the calculated wavevectors could be missed, as could a weak one to a uniform strain.", "The Debye temperature is that of a Debye spectrum with the same mean frequency, and can lie far from the usual one, which rests on the sound waves.", "The dispersion's lines are in the reciprocal axes of the conventional cell, and run from Γ up to the wave that doubles the primitive cell. A point with * is interpolated, which is least sure for the lowest branches, and can make a real mode imaginary. At ζ = 0 the longitudinal modes have their shift for that direction.", "Wavevectors q are in the reciprocal axes of the conventional cell.", "The remaining notes are on the crystal's structure and ground state.", "The gap in r²SCAN+rVV10 is typically 20 to 30% too narrow, by our tests."], "values": {"has_imaginary_modes": false, "highest_frequency_cm-1": 479, "optical_frequencies_at_gamma_cm-1": [34, 34, 68, 68, 78, 78, 93, 99, 101, 101, 115, 134, 134, 153, 156, 161, 172, 190, 190, 195, 207, 207, 211, 226, 226, 477, 478], "frequencies_at_zone_boundary_cm-1": {"q = (0, 0, 1)": [22, 22, 35, 35, 64, 64, 76, 76, 82, 82, 86, 86, 101, 101, 134, 134, 154, 154, 178, 178, 188, 188, 208, 208, 226, 226, 230, 230, 477, 477], "q = (1/2, 1/2, 0)": [36, 36, 70, 70, 73, 73, 79, 79, 90, 90, 104, 104, 125, 125, 138, 138, 153, 153, 156, 156, 191, 191, 199, 199, 232, 232, 246, 246, 479, 479], "q = (1/2, 0, 1/2)": [42, 42, 51, 57, 62, 70, 72, 77, 79, 89, 91, 107, 115, 128, 135, 136, 149, 155, 159, 166, 193, 194, 205, 206, 211, 226, 231, 250, 477, 479]}, "dispersion_cm-1": {"(ζ, 0, 0)": {"ζ = 0": [0, 0, 0, 34, 34, 68, 78, 78, 79, 93, 99, 101, 101, 115, 134, 153, 155, 156, 161, 172, 190, 195, 201, 207, 211, 212, 226, 258, 477, 478], "ζ = 1/2*": [41, 43, 52, 56, 62, 71, 72, 76, 79, 89, 90, 106, 119, 126, 135, 135, 149, 155, 159, 166, 193, 194, 205, 206, 211, 226, 231, 249, 477, 479], "ζ = 1": [22, 22, 35, 35, 64, 64, 76, 76, 82, 82, 86, 86, 101, 101, 134, 134, 154, 154, 178, 178, 188, 188, 208, 208, 226, 226, 230, 230, 477, 477]}, "(ζ, ζ, 0)": {"ζ = 0": [0, 0, 0, 34, 34, 68, 78, 78, 79, 93, 99, 101, 101, 115, 134, 153, 155, 156, 161, 172, 190, 195, 201, 207, 211, 212, 226, 258, 477, 478], "ζ = 1/4*": [22, 44, 47, 64, 66, 68, 77, 77, 80, 86, 104, 108, 109, 121, 130, 147, 152, 154, 161, 161, 190, 191, 200, 205, 220, 222, 236, 251, 478, 478], "ζ = 1/2": [36, 36, 70, 70, 73, 73, 79, 79, 90, 90, 104, 104, 125, 125, 138, 138, 153, 153, 156, 156, 191, 191, 199, 199, 232, 232, 246, 246, 479, 479]}, "(0, 0, ζ)": {"ζ = 0": [0, 0, 0, 34, 34, 68, 68, 78, 78, 93, 100, 101, 101, 115, 134, 134, 153, 156, 172, 181, 190, 190, 207, 207, 211, 226, 226, 250, 477, 478], "ζ = 1/2*": [16, 16, 34, 34, 45, 66, 66, 77, 77, 87, 94, 101, 101, 108, 134, 134, 154, 155, 175, 180, 189, 189, 207, 207, 216, 226, 226, 244, 477, 478], "ζ = 1": [22, 22, 35, 35, 64, 64, 76, 76, 82, 82, 86, 86, 101, 101, 134, 134, 154, 154, 178, 178, 188, 188, 208, 208, 226, 226, 230, 230, 477, 477]}}, "density_of_states": {"bin_width_cm-1": 25, "percent_of_modes": [1, 8, 12, 16, 9, 8, 13, 9, 9, 8, 1, 0, 0, 0, 0, 0, 0, 0, 0, 7]}, "mean_frequency_cm-1": 155, "mean_frequency_by_element_cm-1": {"Ba": 87, "S": 200}, "debye_temperature_of_the_mean_frequency_K": 297, "widest_gap_cm-1": 219, "branch_groups": [{"branches": 20, "range_cm-1": [0, 181], "kinetic_energy_percent": {"Ba": 58, "S": 42}}, {"branches": 8, "range_cm-1": [188, 258], "kinetic_energy_percent": {"S": 94}}, {"branches": 2, "range_cm-1": [477, 479], "kinetic_energy_percent": {"S": 100}}], "zero_point_energy_meV_per_atom": 28.8, "vibrational_free_energy_meV_per_atom": {"50 K": 28, "100 K": 22, "200 K": -2, "298 K": -36, "600 K": -185, "1000 K": -442}, "vibrational_entropy_J_per_K_mol_atoms": {"50 K": 6.0, "100 K": 15.4, "200 K": 29.1, "298 K": 38.2, "600 K": 55.1, "1000 K": 67.7}, "isochoric_heat_capacity_J_per_K_mol_atoms": {"50 K": 9.7, "100 K": 17.1, "200 K": 22.0, "298 K": 23.4, "600 K": 24.5, "1000 K": 24.8}, "isochoric_specific_heat_at_298_K_J_per_g_K": 0.316, "mean_on_site_force_constant_N_per_m": {"Ba": 75, "S": 99}, "rms_displacement_along_one_axis_at_298_K_Å": {"Ba": 0.122, "S": 0.133}, "rms_displacement_along_one_axis_at_0_K_Å": {"Ba": 0.042, "S": 0.06}, "rms_displacement_by_axis_at_298_K_Å": {"Ba": {"c": 0.106, "perpendicular to c": 0.129}, "S": {"c": 0.127, "perpendicular to c": 0.136}}}, "structure": {"cell": {"a": 5.949, "c": 16.089}, "sites": [["Ba", "4a", 0, 0, 0], ["Ba", "4a", 0, 0, 0.4003], ["S", "4a", 0, 0, 0.1978], ["S", "8b", 0, 0.3227, 0.8376]], "relaxed_in": "r²SCAN+rVV10", "starting_structure": "a calculated one from the Materials Project"}, "ground_state": {"method": "r²SCAN+rVV10", "program": "dft", "energy_above_hull_meV_per_atom": 39, "magnetic_order": "none"}, "notes_on_the_results": {"notes": ["The optical frequencies at Γ are without the shift of the longitudinal modes, which takes none above the highest.", "The zone's boundary is listed only where a wave doubles the cell. The softest mode there has 83% of its kinetic energy on Ba and 17% on S, and moves the atoms mostly perpendicular to c. Ba moves furthest."]}, "run_times": {"this_property": ["r²SCAN+rVV10 single point (10 atoms, 128 k-points): 19 s on 4 vCPUs (AMD EPYC).", "r²SCAN+rVV10 single point, 42 runs: from 10 s (10 atoms, 128 k-points) to 23 s (20 atoms, 64 k-points) on 16 vCPUs (AMD EPYC), summing to 12 min.", "r²SCAN DFPT permittivity and Born charges with their ground state (10 atoms, 75 k-points, further k-points of its own for the field's response): 19 s on 16 vCPUs (AMD EPYC).", "phonopy, phonon spectrum and thermal properties from given force constants (10 atoms): 3 s on 4 vCPUs (AMD EPYC).", "phonopy, phonon density of states from given force constants (10 atoms): 2 s on 4 vCPUs (AMD EPYC).", "phonopy, phonon dispersion from given force constants (10 atoms): 2 s on 4 vCPUs (AMD EPYC).", "Together these used 3.4 vCPU-hours."]}}